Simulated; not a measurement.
{"formula": "SrCaAuGa", "space_group": "Amm2", "property": "plasma frequency and Fermi velocity", "method": {"name": "r²SCAN", "program": "The DFT code and BoltzTraP2 26.3.1", "known_error": "In our tests on 28 metals, its plasma frequencies missed the measured ones by 13% in the median and were mostly too high, most of all in the magnets Fe and FeSn, at 1.7 and 2.6 times the measured."}, "notes": ["BoltzTraP2 interpolated the bands from 318 irreducible k-points. The sums over the Fermi surface are at 300 K, without spin–orbit coupling. The plasma frequency is Drude's, unscreened. All electrons are taken to have one mean free path λ, which isn't calculated. Correlations that make electrons heavier are left out."], "structure": {"cell": {"a": 4.507, "b": 4.332, "c": 11.534}, "sites": [["Sr", "2a", 0, 0, 0], ["Ca", "2b", 0.5, 0, 0.2867], ["Au", "2b", 0.5, 0, 0.5891], ["Ga", "2a", 0, 0, 0.7139]], "relaxed_in": "r²SCAN", "starting_structure": "a calculated one from the Alexandria database"}, "values": {"plasma_frequency_eV": 4.07, "rms_fermi_velocity_1e5_m_per_s": 4.72, "resistivity_times_mean_free_path_1e-16_ohm_m2": 15.8, "lowest_plasma_frequency_eV": 2.57, "highest_plasma_frequency_eV": 5.09, "resistivity_times_mean_free_path_along_best_axis_1e-16_ohm_m2": 10.5, "resistivity_times_mean_free_path_along_worst_axis_1e-16_ohm_m2": 32.4}, "ground_state": {"method": "r²SCAN", "program": "dft", "energy_above_hull_meV_per_atom": 81, "magnetic_order": "none"}, "notes_on_the_results": {"notes": ["The plasma frequency is 5.09 eV along a, 4.15 along b and 2.57 along c, with a root mean square of 4.07. On their own k-mesh, these sums have 0.80 states per eV and atom at the Fermi level.", "The resistivity times λ is 10.5 × 10⁻¹⁶ Ω m² along a, 15.7 along b and 32.4 along c, with a harmonic mean of 15.8."]}, "run_times": {"this_property": ["r²SCAN single point with band energies, 3 runs (4 atoms, 420 k-points): from 18 s (bands at 132 k-points) to 21 s (bands at 320 k-points) on 4 vCPUs (AMD EPYC), summing to 59 s.", "BoltzTraP2, band interpolation and Boltzmann transport, 2 runs (4 atoms, 4 bands): 5 s (132 irreducible k-points) and 6 s (318 irreducible k-points) on 4 vCPUs (AMD EPYC).", "Together these used 4.7 vCPU-minutes."]}}